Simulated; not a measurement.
{"formula": "NbVO5", "space_group": "P2_1/c", "property": "spin–orbit splittings at the band edges", "method": {"name": "r²SCAN with spin–orbit coupling", "program": "dft", "known_error": "In our tests on 11 semiconductors with no atom heavier than tellurium, r²SCAN's split-off energies were typically 5% under the measured ones (in Carrier and Wei, arXiv:cond-mat/0403409), while its gaps are usually too narrow, and its spin splittings have had only one test against measurement (Sakano et al., arXiv:1205.3005)."}, "notes": ["The bands, and so the gap, were made self-consistent with spin–orbit coupling, with no atom moved.", "The crystal has an inversion, which with time reversal keeps every level twofold, so no band's spins are split.", "The remaining notes are on the crystal's structure and ground state.", "In our tests on thirteen oxides of pentavalent V, the gap in r²SCAN was from 13% narrower than the measured one to 30% wider, and more often wider."], "structure": {"cell": {"a": 13.765, "b": 5.521, "c": 13.87, "beta": 120.23}, "sites": [["Nb", "4e", 0.0589, 0.2393, 0.202], ["Nb", "4e", 0.4415, 0.7593, 0.6431], ["V", "4e", 0.1542, 0.7363, 0.0921], ["V", "4e", 0.3461, 0.2367, 0.9382], ["O", "4e", 0.0072, 0.5283, 0.2424], ["O", "4e", 0.0766, 0.744, 0.4497], ["O", "4e", 0.1183, 0.5333, 0.6493], ["O", "4e", 0.1293, 0.0301, 0.6334], ["O", "4e", 0.2043, 0.2497, 0.3396], ["O", "4e", 0.2955, 0.7424, 0.634], ["O", "4e", 0.3797, 0.0339, 0.5311], ["O", "4e", 0.3746, 0.5308, 0.5042], ["O", "4e", 0.4225, 0.2347, 0.3724], ["O", "4e", 0.4949, 0.0271, 0.2355]], "relaxed_in": "r²SCAN", "starting_structure": "a calculated one from the Materials Project"}, "values": {"r²SCAN_gap_without_the_coupling_eV": 2.44, "r²SCAN_gap_with_the_coupling_eV": 2.44, "valence_top_at": "Γ", "conduction_bottom_at": "Γ", "valence_spin_splitting_meV": 0, "valence_spin_splitting_coefficient_α_eV_Å": 0, "conduction_spin_splitting_meV": 0, "conduction_spin_splitting_coefficient_α_eV_Å": 0}, "ground_state": {"method": "r²SCAN", "program": "dft", "energy_above_hull_meV_per_atom": 0, "magnetic_order": "none"}, "notes_on_the_results": {"notes": ["Without the coupling, neither edge is a threefold level that lies clear of the other bands, so no split-off energy is given."]}, "run_times": {"this_property": ["r²SCAN+SOC single point with band energies (56 atoms, 12 k-points, with a search for the band edges over many further k-points): 63 s on 16 vCPUs (AMD EPYC)."]}}